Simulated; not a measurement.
{"formula": "Pb3TiO5", "space_group": "P2_1", "property": "relaxed structure and formation energy", "method": {"name": "r²SCAN", "program": "dft", "known_error": "On oxides and halides in our tests, it missed measured formation enthalpies by 0.07 eV per atom and volumes by 1% on average. Its competing phases and elements may have used any of our builds. Put on one zero, their energies agreed within 0.13 meV per atom in nine of ten, but about one magnetic run in fifty ended in another state."}, "notes": ["The values with spin–orbit coupling rest on a further run, with no atom moved. All the others leave it out. In our tests on four compounds of Pb, formation energies lay 0.12 eV per atom below measured enthalpies on average without the coupling, and 0.03 below with it.", "The hull is built from a list of measured and predicted phases of these elements, in the same method. Most of those were relaxed by a learned potential and then loosely by DFT, which in a few left the potential's cell as it was.", "In our tests the cohesive energies of 22 transition metals missed by 0.4 eV per atom on average, and a compound carries its elements' errors in proportion.", "Without spin–orbit coupling, which lowers free atoms of Tl, Pb, Bi and Po, the cohesive energy is too high.", "A label such as Pb1 counts that element's sites, in the structure's order.", "The formation energy is relative to fcc Pb, ω-Ti (lower in r²SCAN than its usual form) and O₂ molecules.", "Our list of phases has no other structure of this formula, so none was compared.", "In a wide-gap oxide of Ti, V, Nb, Ta, Mo or W, the gap in r²SCAN is typically 0 to 15% below the measured edge of absorption, by our tests.", "With spin–orbit coupling a gap in r²SCAN is usually too narrow, so it needn't be nearer the real one than the gap without."], "values": {"formation_energy_eV_per_atom": -1.936, "energy_above_hull_meV_per_atom": 32, "cohesive_energy_eV_per_atom": 4.97, "band_gap_eV": 3.03, "gap_is_direct": false, "least_direct_gap_eV": 3.26, "density_g_per_cm3": 7.66, "volume_Å3_per_atom": 18.06, "magnetic_order": "none", "formation_energy_with_spin_orbit_eV_per_atom": -1.847, "band_gap_with_spin_orbit_eV": 2.85, "least_direct_gap_with_spin_orbit_eV": 3.05, "dimensions_of_bonding": 3, "is_polar": true, "nearest_neighbours_Å": {"Ti–O": 1.8, "Pb–O": 2.2}, "neighbours": {"Pb1": "5 O (3 at 2.28 to 2.43 and 2 at 2.72 to 2.94 Å)", "Pb2 and Pb3": "4 O at 2.20 to 2.57 Å [PbO₄, all to one side, with angles of 72 to 152°]", "Ti": "4 O (1 at 1.80 and 3 at 1.83 Å) [TiO₄ tetrahedron, angles 104 to 114°]", "O1": "3 Pb (1 at 2.20, 1 at 2.21 and 1 at 2.28 Å)", "O2 and O5": "1 Ti at 1.80 to 1.83 Å and 2 Pb at 2.28 to 2.57 Å", "O3": "1 Ti at 1.83 Å and 3 Pb (1 at 2.31, 1 at 2.47 and 1 at 2.72 Å)", "O4": "1 Ti at 1.83 Å and 3 Pb (1 at 2.26, 1 at 2.41 and 1 at 2.94 Å)"}, "shortest_distances_of_other_pairs_Å": {"Pb–Ti": 3.56, "Pb–Pb": 3.6}, "lowest_mixture_of_other_formulas": [{"formula": "PbTiO3", "space_group": "P4mm", "share_of_atoms": 0.556, "formation_energy_eV_per_atom": -2.544, "structure_is_from": "the Materials Project"}, {"formula": "PbO", "space_group": "P4/nmm", "share_of_atoms": 0.444, "formation_energy_eV_per_atom": -1.248, "structure_is_from": "the Materials Project"}], "energy_above_that_mixture_meV_per_atom": 32}, "structure": {"cell": {"a": 5.459, "b": 10.56, "c": 5.65, "beta": 93.63}, "sites": [["Pb", "2a", 0.0222, 0, 0.0096], ["Pb", "2a", 0.0091, 0.2711, 0.5024], ["Pb", "2a", 0.4727, 0.5167, 0.5488], ["Ti", "2a", 0.4714, 0.2793, 0.0465], ["O", "2a", 0.1436, 0.9558, 0.3947], ["O", "2a", 0.2014, 0.8154, 0.9011], ["O", "2a", 0.3266, 0.3598, 0.7862], ["O", "2a", 0.3191, 0.3471, 0.2959], ["O", "2a", 0.4117, 0.1117, 0.0399]], "relaxed_in": "r²SCAN", "before_relaxation": {"source": "a calculated one from the Open Quantum Materials Database", "space_group": "P2_1", "cell": {"a": 5.307, "b": 10.353, "c": 5.517, "beta": 93.16}, "sites": [["Pb", "2a", 0, 0, 0.0013], ["Pb", "2a", 0.0037, 0.2654, 0.5193], ["Pb", "2a", 0.4737, 0.5181, 0.532], ["Ti", "2a", 0.491, 0.266, 0.0384], ["O", "2a", 0.1205, 0.9707, 0.4134], ["O", "2a", 0.1651, 0.7954, 0.9278], ["O", "2a", 0.327, 0.3576, 0.7898], ["O", "2a", 0.3526, 0.3278, 0.3146], ["O", "2a", 0.4265, 0.0933, 0.0078]]}}, "notes_on_the_results": {"notes": ["DFT reaches this structure both by itself and after a learned potential has taken the relaxation's first steps. No distortion of lower symmetry was looked for, except any that an order of spins or orbitals brings, so the crystal may be unstable against one.", "Through its 5 O, Pb1 shares edges with 3 Pb and 1 Ti, and corners with 2 Pb (Pb–O–Pb 97 to 98°) and 2 Ti. Through its 4 O, Pb2 shares edges with 3 Pb, and corners with 1 Pb (Pb–O–Pb 126°) and 3 Ti. Through its 4 O, Pb3 shares edges with 2 Pb, and corners with 3 Pb (Pb–O–Pb 97 to 126°) and 3 Ti. Through its 4 O, Ti shares an edge with 1 Pb, and corners with 8 Pb.", "The relaxed crystal is itself among the listed phases, one from OQMD.", "No moments survive from a start with parallel spins.", "The band gap is indirect, from the zone-boundary point k = (0, 0, 0.5) to a point near k = (0.26, 0, 0.31). The least direct gap lies at a point near k = (0.2, 0, 0.33). Here k is in the reciprocal axes of the conventional cell."]}, "run_times": {"relaxation_and_ground_state": ["The learned potential PET-MAD, first guess at the structure, which DFT may not use (18 atoms): 12 s on 4 vCPUs (Intel Xeon).", "r²SCAN single point, 4 runs (18 atoms): from 13 s (18 k-points) to 87 s (128 k-points) on 4 vCPUs, summing to 2.8 min.", "r²SCAN relaxation, 2 runs (18 atoms): 25 s (36 k-points, 6 steps) and 25 s (24 k-points, 7 steps) on 4 vCPUs.", "r²SCAN single point with band energies, 3 runs (18 atoms, 36 k-points): from 15 s (bands at 10 k-points) to 39 s (bands at 99 k-points) on 4 vCPUs, summing to 82 s.", "r²SCAN+SOC single point with band energies (18 atoms, 18 k-points, bands at 15 k-points): 99 s on 4 vCPUs (Intel Xeon 6975P-C).", "r²SCAN+SOC single point with band energies (18 atoms, 18 k-points, with a search for the band edges over many further k-points): 4 s on one H100 GPU.", "Together these used 27 vCPU-minutes and 4 s of an H100."]}}